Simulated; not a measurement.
{"formula": "C5H7CdCl2N3O3", "space_group": "P-1", "property": "effective masses", "method": {"name": "r²SCAN+rVV10 without spin–orbit coupling or phonons, as the bare bands' conductivity masses, averaged over each edge's carriers at 300 K", "program": "The DFT code and BoltzTraP2 26.3.1"}, "notes": ["A carrier's mass is the harmonic mean over directions.", "The distance to the next band is the least at one k-point, among the states within 0.1 eV of the edge.", "Values are capped at 50 mₑ. A heavier mass is only rough, and the interpolation's noise can make it far too light.", "Coordinates of k are in the reciprocal axes of the conventional cell.", "The remaining notes are on the crystal's structure and ground state.", "The gap in r²SCAN+rVV10 is typically 20 to 30% too narrow, by our tests."], "caution": "Some of these results are doubtful; see the notes after them.", "structure": {"cell": {"a": 6.891, "b": 7.599, "c": 9.967, "alpha": 98.16, "beta": 98.75, "gamma": 110.4}, "sites": [["Cd", "2i", 0.2297, 0.0104, 0.4208], ["C", "2i", 0.1618, 0.9299, 0.1012], ["C", "2i", 0.3099, 0.5438, 0.7732], ["C", "2i", 0.3476, 0.1202, 0.1425], ["C", "2i", 0.4148, 0.6323, 0.6798], ["C", "2i", 0.4497, 0.2105, 0.0417], ["O", "2i", 0.0722, 0.8623, 0.1935], ["O", "2i", 0.1109, 0.8505, 0.9744], ["O", "2i", 0.2155, 0.4689, 0.1038], ["N", "2i", 0.3782, 0.6247, 0.9087], ["N", "2i", 0.3883, 0.1424, 0.9061], ["N", "2i", 0.4181, 0.2007, 0.2755], ["H", "2i", 0.0834, 0.3503, 0.0753], ["H", "2i", 0.1719, 0.4107, 0.7445], ["H", "2i", 0.2181, 0.5409, 0.1927], ["H", "2i", 0.2562, 0.0201, 0.873], ["H", "2i", 0.2975, 0.5599, 0.9829], ["H", "2i", 0.3631, 0.5734, 0.5695], ["H", "2i", 0.4621, 0.209, 0.8359], ["Cl", "2i", -0.0054, 0.2132, 0.4419], ["Cl", "2i", 0.45, 0.7816, 0.3768]], "relaxed_in": "r²SCAN+rVV10", "starting_structure": "a measured one from the Crystallography Open Database"}, "values": {"electron_mass_mₑ": 8.9, "electron_masses_by_direction_mₑ": {"along [110]": 3.4, "at 17° from the normal to the ab plane": 37, "at 18° from [1−10]": "over 50"}, "electron_density_of_states_mass_mₑ": 9.8, "effective_density_of_conduction_states_at_300_K_per_cm3": 7.7e+20, "conduction_bottom_at": "near k = (0.29, 0.18, −0.03)", "distance_to_the_next_conduction_band_eV": 0.09, "hole_mass_mₑ": 5.9, "hole_masses_by_direction_mₑ": {"at 8° from [1−10]": 3.0, "at 8° from [111]": 7.0, "at 21° from [11−1]": 37}, "hole_density_of_states_mass_mₑ": 8.8, "effective_density_of_valence_states_at_300_K_per_cm3": 6.6e+20, "valence_top_at": "near k = (0.33, −0.33, 0.17)", "distance_to_the_next_valence_band_eV": 0.32}, "ground_state": {"method": "r²SCAN+rVV10", "program": "dft", "energy_above_hull_meV_per_atom": 142, "magnetic_order": "none"}, "notes_on_the_results": {"notes": ["Electrons, whose edge lies at a point near k = (0.29, 0.18, −0.03): 3.41 mₑ along [110], 36.7 at 17° from the normal to the ab plane and 69 at 18° from [1−10], with a harmonic mean of 8.94. Their density-of-states mass, with all bands and valleys, is 9.77 mₑ. At the edge's own wavevector, the next band lies 0.25 eV higher. Among the states within 0.1 eV of the edge, that vertical distance falls to about 0.09 eV.", "HSE06 puts the valence top at zone-boundary point k = (0, 0.5, −0.5), so the holes' masses may differ from these."], "on_the_method": {"known_error": "We have no test on bands as narrow as its electrons' and holes', whose masses depend strongly on the functional, and whose real carriers often hop as small polarons."}}, "run_times": {"this_property": ["r²SCAN+rVV10 single point with band energies, 5 runs (42 atoms, 24 k-points): from 15 s (bands at 61 k-points) to 34 s (bands at 320 k-points) on 16 vCPUs (AMD EPYC), summing to 2.0 min.", "BoltzTraP2, band interpolation and Boltzmann transport (42 atoms, 4 bands, 310 irreducible k-points): 3 s on 4 vCPUs (AMD EPYC).", "Together these used 33 vCPU-minutes."]}}